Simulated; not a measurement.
{"formula": "YCo2AsN", "space_group": "Cmcm", "property": "plasma frequency and Fermi velocity", "method": {"name": "r²SCAN", "program": "The DFT code and BoltzTraP2 26.3.1", "known_error": "In our tests on 28 metals, its plasma frequencies missed the measured ones by 13% in the median and were mostly too high, most of all in the magnets Fe and FeSn, at 1.7 and 2.6 times the measured."}, "notes": ["BoltzTraP2 interpolated the bands from 1130 irreducible k-points. The sums over the Fermi surface are at 300 K, without spin–orbit coupling. The plasma frequency is Drude's, unscreened. All electrons are taken to have one mean free path λ, which isn't calculated. Correlations that make electrons heavier are left out.", "These are the figures of the magnetic order that is given, and can change much with that order.", "The remaining notes are on the crystal's structure and ground state.", "r²SCAN can give a metal moments that are too large, or that the real one lacks, and can choose the wrong order.", "r²SCAN puts the magnetic metals Cr, Fe and Co too low in energy beside many of their compounds, so this crystal's energy above the hull may be too high."], "values": {"plasma_frequency_eV": 2.65, "rms_fermi_velocity_1e5_m_per_s": 2.65, "resistivity_times_mean_free_path_1e-16_ohm_m2": 20.6, "lowest_plasma_frequency_eV": 2.36, "highest_plasma_frequency_eV": 2.94, "resistivity_times_mean_free_path_along_best_axis_1e-16_ohm_m2": 17.9, "resistivity_times_mean_free_path_along_worst_axis_1e-16_ohm_m2": 23.3}, "structure": {"cell": {"a": 3.537, "b": 11.062, "c": 6.804}, "sites": [["Y", "4c", 0, 0.4643, 0.25], ["Co", "8f", 0, 0.1633, 0.0503], ["As", "4c", 0, 0.735, 0.25], ["N", "4a", 0, 0, 0]], "relaxed_in": "r²SCAN", "starting_structure": "a guess, made by putting other elements into another crystal's structure, and relaxing or resizing it with learned potentials"}, "ground_state": {"method": "r²SCAN", "program": "dft", "energy_above_hull_meV_per_atom": 83, "magnetic_order": "antiferromagnetic"}, "notes_on_the_results": {"notes": ["The plasma frequency is 2.94 eV along a, 2.61 along c and 2.36 along b, with a root mean square of 2.65. On their own k-mesh, these sums have 0.51 states per eV and atom at the Fermi level.", "The resistivity times λ is 17.9 × 10⁻¹⁶ Ω m² along a, 21.3 along b and 23.3 along c, with a harmonic mean of 20.6."]}, "run_times": {"this_property": ["r²SCAN single point with band energies, 6 runs (10 atoms, 750 k-points, spin-polarised): from 30 s (bands at 320 k-points) to 39 s (bands at 565 k-points) on 16 vCPUs (AMD EPYC), summing to 3.4 min.", "BoltzTraP2, band interpolation and Boltzmann transport, 3 runs (10 atoms, 12 bands): from 4 s (148 irreducible k-points) to 9 s (1,130 irreducible k-points) on 4 vCPUs (AMD EPYC), summing to 17 s.", "Together these used 55 vCPU-minutes."]}}